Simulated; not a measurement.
{"formula": "Ta2N", "space_group": "P-31m", "property": "thermal expansion", "method": {"name": "the quasi-harmonic approximation to first order (Grüneisen's relation), by finite displacements in r²SCAN", "program": "The DFT code for the forces and stresses, with our own scripts for the phonons and their sums", "known_error": "In our test of r²SCAN on 24 metals, mostly elements, the mean coefficient near 300 K was typically 10% from the measured one, and nine in ten were within 27%, while along an axis r²SCAN and PBEsol differed by up to 7 × 10⁻⁶/K in seven metals, and by 17 in a layered one."}, "notes": ["The phonons are frozen waves at one special wavevector, in a supercell of 18 atoms, with the crystal pulled and pushed by up to 0.8%.", "The modes and the stiffness are kept as at 0 K, so above 300 K a real crystal's coefficient usually rises further than these do.", "The full quasi-harmonic approximation, which lets the crystal soften as it swells, is no surer than the first order. Here it takes each frequency as a straight line in the strain, which raised its value by 1 to 8% in our test on seven cubic crystals.", "In our test, a finer set of wavevectors typically moved the Grüneisen parameter of a group of modes by under 0.1, but by up to 0.4, and its mean frequency by up to 6%.", "In a metal the axes are much less sure than their mean.", "Left out are defects, melting and other changes of phase, and any anharmonicity beyond the modes' shift with strain.", "The electrons are smeared by 0.25 eV, which weakens any anomaly that comes from the Fermi surface.", "A mean coefficient is over the directions, and at one temperature unless a range is named. The bulk moduli are Reuss's bound. Those at 0 and 300 K are the static lattice's at those temperatures' volumes, so they have only the softening that comes from swelling. The modes are grouped by frequency, and their Grüneisen parameters are weighted by heat capacity. Those, the thermal pressures and any compliances are at the volume of 0 K with zero-point motion, and the mean coefficient is the thermal pressure over three times the modulus there.", "The values leave out spin–orbit coupling."], "structure": {"cell": {"a": 5.292, "c": 4.928}, "sites": [["Ta", "6k", 0.3333, 0, 0.2466], ["N", "1a", 0, 0, 0], ["N", "2d", "1/3", "2/3", 0.5]], "relaxed_in": "r²SCAN", "starting_structure": "a calculated one from the Materials Project"}, "values": {"mean_linear_expansion_at_300_K_1e-6_per_K": 5.1, "expansion_by_axis_at_300_K_1e-6_per_K": {"a": 5.2, "b": 5.2, "c": 4.8}, "thermal_pressure_by_axis_at_300_K_MPa_per_K": {"a": 4.5, "b": 4.5, "c": 4.5}, "compliances_at_0_K_per_TPa": {"S11 + S12": 1.98, "S13": -0.82, "S33": 2.7}, "mean_linear_expansion_by_temperature_1e-6_per_K": {"100 K": 2.8, "200 K": 4.2, "300 K": 5.1, "400 K": 5.5, "500 K": 5.8, "700 K": 6.0, "1000 K": 6.2, "1300 K": 6.3}, "mean_linear_expansion_from_300_to_1000_K_1e-6_per_K": 5.9, "fully_quasi_harmonic_expansion_at_300_K_1e-6_per_K": 5.2, "mean_gruneisen_parameter_at_300_K": 1.75, "mean_frequency_by_third_of_the_modes_cm-1": {"lowest": 122, "middle": 177, "highest": 581}, "gruneisen_parameter_by_third_of_the_modes": {"lowest": 1.6, "middle": 1.8, "highest": 1.9}, "part_of_mean_expansion_by_third_of_the_modes_1e-6_per_K": {"lowest": 1.8, "middle": 2.0, "highest": 1.2}, "thermal_pressure_at_300_K_MPa_per_K": 4.5, "zero_point_swelling_percent_of_volume": 0.41, "volume_at_300_K_Å3_per_atom": 13.37, "density_at_300_K_g_per_cm3": 15.56, "static_bulk_modulus_GPa": 301, "bulk_modulus_at_0_K_GPa": 296, "bulk_modulus_at_300_K_GPa": 294, "heat_capacity_at_constant_pressure_at_300_K_J_per_K_mol_atoms": 20.8, "specific_heat_at_300_K_J_per_g_K": 0.166, "electrons_part_of_heat_capacity_J_per_K_mol_atoms": 0.2}, "measured": ["Measured on Ta2N (phase not stated): bulk modulus 360 GPa.", "Measured on Ta2N (hexagonal): density 15.8 g/cm³.", "Measured on Ta2N (hexagonal, P63/mmc): density 15600 kg/m³.", "Measured on Ta2N (hexagonal L'3, P63/mmc): density 15.86 g/cm³ (X-ray density).", "Measured on Ta2N (P63/mmc): heat capacity 67.8 J/(mol K) (300 K, bulk material).", "Measured on Ta2N (phase not stated): heat capacity 16.202 cal/(mol K) (298 K).", "Measured on Ta2N (hexagonal): linear thermal expansion coefficient 5.22 10⁻⁶/K.", "Measured on Ta2N (P63/mmc): linear thermal expansion coefficient 5.2 10⁻⁶/K (294 to 1270 K, approximate).", "Measured on Ta2N (phase not stated): linear thermal expansion coefficient 5.2 10⁻⁶/K (300 to 1273 K).", "Measured on Ta2N (hexagonal, P63/mmc): linear thermal expansion coefficient 5.2 10⁻⁶/K."], "ground_state": {"method": "r²SCAN", "program": "dft", "energy_above_hull_meV_per_atom": 0, "magnetic_order": "none"}, "notes_on_the_results": {"notes": ["The wavevectors were chosen by the learned potentials PET-OMAD and PET-MAD, which give 6.3 and 5.5 × 10⁻⁶/K for the mean coefficient, on structures that the potentials relaxed and DFT didn't. In our tests such a set typically missed a denser one's mean coefficient by 1%, and one time in ten by 4%, and an axis by three times as much.", "No mode at these wavevectors has a negative Grüneisen parameter.", "In DFT the crystal passes our test of stability at the wavevectors that give these numbers, near the volume that zero-point motion gives it. It is stable throughout the zone in the learned potentials PET-OMAD, PET-MAD and PET-OMat, on structures that the potentials relaxed and DFT didn't.", "A separate calculation of its harmonic spectrum, by frozen waves, found no imaginary mode at its own wavevectors."]}, "run_times": {"this_property": ["The learned potential PET-OMAD, relaxation, and quasi-harmonic phonons in supercells (9-atom unit cell): 2.5 min on 4 vCPUs (AMD EPYC).", "The learned potential PET-MAD, relaxation, and quasi-harmonic phonons in supercells (9-atom unit cell): 2.9 min on 4 vCPUs (AMD EPYC).", "The learned potential PET-OMat, relaxation, and quasi-harmonic phonons in supercells (9-atom unit cell): 2.5 min on 4 vCPUs (AMD EPYC).", "r²SCAN single point, 14 runs (9 atoms, 576 k-points): 11 to 13 s each on 4 vCPUs (AMD EPYC), summing to 2.8 min.", "r²SCAN single point, 32 runs (18 atoms, 120 k-points): 11 to 30 s each on 16 vCPUs (AMD EPYC), summing to 10 min.", "Together these used 3.4 vCPU-hours."]}}